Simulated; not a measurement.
{"formula": "Cd2ZnS3", "space_group": "Imm2", "property": "point defect", "of": {"defect": "S on Cd's site"}, "method": {"name": "HSE06 supercell at one k-point, with the atoms held where r²SCAN left them after a search in PBEsol, and corrected for its size", "program": "VASP 6.6.1, with our DFT code for the band gap and the permittivities, and pydefect 0.10.1 for the correction"}, "notes": ["Charges from +4 to −2 were calculated, in a supercell of 48 atoms whose images lie 9.9 Å apart. There, at one mean-value k-point, away from Γ, VASP relaxed 29 defect structures with PBEsol, and then, with r²SCAN, the best at each charge that the defect held. A relaxation stops, often at its first step in the second functional, once it is predicted to gain under 4 meV more in the first or 8 meV in the second, and that gain is counted. One that runs out of steps may have up to 50 meV left. The size correction (after Kumagai and Oba) uses a static permittivity of 8.9 to 9.2 by axis.", "Only the nearest neighbours are listed, so longer bonds may be left out.", "The remaining notes are on the crystal's structure and ground state.", "The gap in r²SCAN is typically 20 to 30% too narrow, by our tests."], "caution": "Some of these results are doubtful; see the notes after them.", "values": {"host_band_gap_eV": 2.37, "stable_charges": [2, 1, 0, -2], "transition_levels": [{"charges": "+2/+1", "above_valence_band_eV": 0.09, "below_conduction_band_eV": 2.28}, {"charges": "+1/0", "above_valence_band_eV": 0.49, "below_conduction_band_eV": 1.88}, {"charges": "0/-2", "above_valence_band_eV": 2.01, "below_conduction_band_eV": 0.35}]}, "structure": {"cell": {"a": 4.013, "b": 12.119, "c": 5.743}, "sites": [["Cd", "4d", 0, 0.3368, 0], ["Zn", "2a", 0, 0, 0.0013], ["S", "2b", 0, 0.5, 0.7219], ["S", "4d", 0, 0.1578, 0.7689]], "relaxed_in": "r²SCAN", "starting_structure": "a calculated one from the Alexandria database"}, "ground_state": {"method": "r²SCAN", "program": "our DFT code", "energy_above_hull_meV_per_atom": 12, "magnetic_order": "none"}, "notes_on_the_results": {"notes": ["VASP then ran HSE06 on five of the defect's structures and on the perfect cell, with the atoms held. Those are the states that were stable in r²SCAN or might become so, and the hybrid hasn't tested any other charge. The valence-band top is the perfect cell's highest level, moved by r²SCAN's step from its k-point to the true top, and the gap of 2.4 eV is HSE06's by our DFT code.", "As the Fermi level rises through the gap, the defect's charge goes from +2 to +1, then 0, then −2. (+2/+1) lies 0.09 eV above the valence-band top and 2.28 eV below the conduction-band bottom. (+1/0) lies 0.49 eV above the valence-band top and 1.88 eV below the conduction-band bottom. (0/−2) lies 2.01 eV above the valence-band top and 0.35 eV below the conduction-band bottom. It takes more than one electron at once (negative U), and there the charge −1 lies 0.20 eV higher.", "Counting from the valence-band top, the study from r²SCAN's energies, in the same gap, has (+2/+1) at 0.14 eV; (+1/0) at 0.58 eV; (0/−2) at 1.93 eV.", "At a charge of +2, it has 3 S at 1.99 to 2.63 Å, where Cd had 4 S at 2.54 Å (of which 1 S is now 2.80 Å away), and lies 0.3 Å off the site. At a charge of +1, with one unpaired electron and 65% of the atoms' spin on two S, it has 2 S at 2.10 Å, where Cd had 4 S at 2.54 Å (of which 2 S are now 2.94 to 2.98 Å away), and lies 0.6 Å off the site. At a charge of 0, it has 2 S at 2.14 Å, where Cd had 4 S at 2.54 Å (of which 2 S are now 2.88 to 3.33 Å away), and lies 0.9 Å off the site. At a charge of −2, it has 1 S at 2.07 Å and 1 Zn at 2.28 Å, where Cd had 4 S at 2.54 Å (of which 3 S are now 3.29 to 3.88 Å away), and lies 1.9 Å off the site, and one S atom has moved 1.1 Å away from the defect's site.", "That near the valence-band top, and at so high a charge, (+2/+1) may not lie in the gap at all, given the error of the correction for the cell's size."], "on_the_method": {"known_error": "This sort of defect wasn't checked systematically, but donors' levels deeper than 0.1 eV were 0.3 eV from measured ones on average, and anion vacancies' 0.5 eV."}}, "run_times": {"this_property": ["Our DFT code, r²SCAN single point (6 atoms, 64 k-points): 4 s on 4 vCPUs (Intel Xeon 6975P-C).", "Our DFT code, HSE06 single point (6 atoms, 72 k-points): 13 s on 16 vCPUs (AMD EPYC).", "Our DFT code, r²SCAN single point with band energies (6 atoms, 135 k-points, bands at 4 k-points): 7 s on 4 vCPUs (Intel Xeon 6975P-C).", "Our DFT code, r²SCAN DFPT Γ-point phonons, permittivity and Born charges with their ground state (6 atoms, 120 k-points, 540-point k-mesh for the density and further k-points of its own for the field's response): 2.2 min on 4 vCPUs (Intel Xeon 6975P-C).", "pydefect, finite-size charge corrections, 33 runs: 1 to 3 s each on 4 vCPUs, summing to 73 s.", "Its runs, timed or not, include those on the perfect crystal, and the semilocal search for the defect's structures."]}}